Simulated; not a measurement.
{"formula": "InCrBr4", "space_group": "Cccm", "property": "relaxed structure and formation energy", "method": {"name": "r²SCAN+U+rVV10 (U = 1 eV on Cr)", "program": "dft", "known_error": "On oxides and halides with a U in our tests, it missed measured formation enthalpies by 0.03 eV per atom and volumes by 2% on average. Its competing phases and elements may have used any of our builds. Put on one zero, their energies agreed within 0.13 meV per atom in nine of ten, but about one magnetic run in fifty ended in another state."}, "notes": ["A learned potential took the relaxation's first steps, and DFT finished it. No distortion of lower symmetry was looked for, except any that an order of spins or orbitals brings, so the crystal may be unstable against one.", "The hull is built from a list of measured and predicted phases of these elements, in the same method. Most of those were relaxed by a learned potential and then loosely by DFT, which in a few left the potential's cell as it was.", "The energies of the metals with a U, and of O₂, F₂ and Cl₂, each have a shift that is fitted to measured formation enthalpies.", "The states at the Fermi level are averaged over about 0.1 eV.", "A label such as Br1 counts that element's sites, in the structure's order.", "The formation energy is relative to fcc In, Cr's fitted energy and solid Br₂.", "Our list of phases has no other structure of this formula, so none was compared.", "r²SCAN+U+rVV10 can choose the wrong magnetic order, or give one to a crystal that really has none."], "caution": "Some of these results are doubtful; see the notes after them.", "values": {"formation_energy_eV_per_atom": -0.847, "energy_above_hull_meV_per_atom": 95, "band_gap_eV": 0.0, "states_at_fermi_level_per_eV_per_atom": 0.18, "unenhanced_sommerfeld_coefficient_mJ_per_K2_per_mol_of_atoms": 0.42, "density_g_per_cm3": 4.56, "volume_Å3_per_atom": 29.54, "magnetic_order": "ferromagnetic", "kind_of_order_is_decided_in_this_method": false, "net_moment_μB_per_formula_unit": 3.92, "dimensions_of_bonding": 3, "is_polar": false, "nearest_neighbours_Å": {"Cr–Br": 2.57, "In–Br": 2.84}, "neighbours": {"In": "6 Br (2 at 2.84 and 4 at 2.85 Å) [InBr₆ octahedron, angles 85 to 95°]", "Cr": "6 Br (2 at 2.57 and 4 at 2.75 Å) [CrBr₆ octahedron]", "Br1": "1 Cr at 2.57 Å and 2 In at 2.85 Å", "Br2": "2 Cr at 2.75 Å and 1 In at 2.84 Å"}, "shortest_distances_of_other_pairs_Å": {"In–Cr": 3.95, "Cr–Cr": 3.99}, "lowest_mixture_of_other_formulas": [{"formula": "CrBr2", "space_group": "C2/m", "share_of_atoms": 0.5, "formation_energy_eV_per_atom": -0.964, "structure_is_from": "the Materials Project"}, {"formula": "InBr3", "space_group": "C2/m", "share_of_atoms": 0.278, "formation_energy_eV_per_atom": -1.007, "structure_is_from": "the Materials Project"}, {"formula": "In7Br9", "space_group": "Pa-3", "share_of_atoms": 0.222, "formation_energy_eV_per_atom": -0.812, "structure_is_from": "the Materials Project"}], "energy_above_that_mixture_meV_per_atom": 95}, "structure": {"cell": {"a": 8.094, "b": 10.97, "c": 7.985}, "sites": [["In", "4e", 0.25, 0.25, 0], ["Cr", "4a", 0, 0, 0.25], ["Br", "8h", 0, 0.2342, 0.25], ["Br", "8l", 0.2341, 0.9915, 0]], "relaxed_in": "r²SCAN+U+rVV10 (U = 1 eV on Cr)", "before_relaxation": {"source": "a calculated one from the Alexandria database", "space_group": "Cccm", "cell": {"a": 9.918, "b": 13.168, "c": 7.588}, "sites": [["In", "4e", 0.25, 0.25, 0], ["Cr", "4a", 0, 0, 0.25], ["Br", "8h", 0, 0.1896, 0.25], ["Br", "8l", 0.1748, 0.9975, 0]]}}, "notes_on_the_results": {"notes": ["The crystal's relaxation moved far from the starting structure.", "Through its 6 Br, In shares edges with 4 Cr, and corners with 4 In (In–Br–In 173°). Through its 6 Br, Cr shares edges with 4 In and 2 Cr.", "The magnetic order is undecided, since the lowest states are too close to rank with confidence.", "Occupations of the d shells' natural orbitals, out of 1 for each spin, with U = 1 eV on Cr: Cr, majority 0.99 × 4, 0.29 and minority 0.15, 0.10, 0.04 × 2, 0.03.", "The electrons with a U may settle in several states, and this is the lowest that a search found in this cell.", "Its electrons could fill whole bands, but these overlap the next by at least 0.74 eV.", "The crystal comes out as a metal with its U, which suits insulators: a U favours moments, and an order of charges or orbitals that would open a gap can be missed."]}, "run_times": {"relaxation_and_ground_state": ["The learned potential PET-OMat, first guess at the structure, which DFT may not use (12 atoms): 7 s on 4 vCPUs (Intel Xeon).", "r²SCAN+U+rVV10 single point, 13 runs (12 atoms, spin-polarised): from 21 s (16 k-points, light settings) to 58 s (60 k-points, light settings) on 4 vCPUs (Intel Xeon), summing to 8.3 min.", "r²SCAN+U+rVV10 single point, 15 runs (spin-polarised): from 9 s (12 atoms, 48 k-points, light settings) to 74 s (24 atoms, 144 k-points) on 16 vCPUs (Intel Xeon), summing to 5.8 min.", "r²SCAN+U+rVV10 search for the lowest filling of the orbitals, 2 runs (12 atoms, 8 k-points, spin-polarised, light settings): 35 to 54 s each on 4 vCPUs (Intel Xeon).", "r²SCAN+U+rVV10 relaxation, 2 runs (12 atoms, spin-polarised): 41 s (128 k-points, 6 steps) and 49 s (36 k-points, 16 steps) on 16 vCPUs (Intel Xeon).", "r²SCAN+U+rVV10 single point with band energies (12 atoms, 288 k-points, bands at 108 k-points, spin-polarised): 38 s on 16 vCPUs (Intel Xeon).", "Together these used 2.8 vCPU-hours."]}}